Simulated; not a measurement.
{"formula": "ZnIn3Sn", "space_group": "P2_1/c", "property": "Bader charges", "method": {"name": "r²SCAN, with Bader's analysis of the density", "program": "our DFT code", "known_error": "In our tests on over 100 crystals, our DFT code's and VASP's mean charges of an element differed by 0.01 e in the median, and by about 0.3 e at most, in perchlorates, where our DFT code's match a calculation with all the electrons."}, "notes": ["A Bader charge is not an oxidation state: in a salt it's usually smaller, and in an alloy it also counts how the atoms share the space.", "Our own script averages the atoms' charges, and gives any maximum of the density on a bond between two like atoms of a non-metal or metalloid to those atoms.", "Electrons between the atoms, as in an electride, count as an atom's unless the density has a maximum there.", "The values leave out spin–orbit coupling.", "The remaining notes are on the crystal's structure and ground state.", "r²SCAN puts grey tin, the reference for Sn, about 0.1 eV per atom too far below white tin, the metal (against the real difference in Mehl et al., arXiv:2010.07168). So a metal's formation energy can be about 0.1 eV too high for each Sn atom, as our fit to measured intermetallics also finds, with a wide scatter. That changes its energy above the hull only where elemental Sn is a competing phase."], "caution": "The crystal's structure or ground state is in some doubt; see the notes after the results.", "values": {"mean_charges_e": {"Zn": -0.13, "In": 0.11, "Sn": -0.18}, "mean_basin_volumes_Å3": {"Zn": 18.3, "In": 25.6, "Sn": 29.2}}, "structure": {"cell": {"a": 9.107, "b": 5.648, "c": 9.809, "beta": 80.16}, "sites": [["Zn", "4e", 0.083, 0.1178, 0.0667], ["In", "4e", 0.0022, 0.6104, 0.1488], ["In", "4e", 0.3311, 0.5088, 0.3619], ["In", "4e", 0.3326, 0.506, 0.0346], ["Sn", "4e", 0.3302, 0.494, 0.7037]], "relaxed_in": "r²SCAN", "starting_structure": "a calculated one from the Alexandria database"}, "ground_state": {"method": "r²SCAN", "program": "our DFT code", "energy_above_hull_meV_per_atom": 69, "magnetic_order": "none"}, "notes_on_the_results": {"notes": ["The remaining notes are on the crystal's structure and ground state.", "The crystal's relaxation moved far from the starting structure."]}, "run_times": {"this_property": ["Our DFT code, r²SCAN single point with Bader charges (20 atoms, 180 k-points): 49 s on 16 vCPUs (Intel Xeon)."]}}